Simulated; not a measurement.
{"formula": "Y3Sc3IrTe2", "space_group": "P-62m", "property": "Bader charges", "method": {"name": "r²SCAN, with Bader's analysis of the density", "program": "our DFT code", "known_error": "In our tests on over 100 crystals, our DFT code's and VASP's mean charges of an element differed by 0.01 e in the median, and by about 0.3 e at most, in perchlorates, where our DFT code's match a calculation with all the electrons."}, "notes": ["A Bader charge is not an oxidation state: in a salt it's usually smaller, and in an alloy it also counts how the atoms share the space.", "Our own script averages the atoms' charges, and gives any maximum of the density on a bond between two like atoms of a non-metal or metalloid to those atoms.", "Electrons between the atoms, as in an electride, count as an atom's unless the density has a maximum there.", "The values leave out spin–orbit coupling."], "caution": "The crystal's structure or ground state is in some doubt; see the notes after the results.", "values": {"mean_charges_e": {"Y": 1.33, "Sc": 1.19, "Ir": -3.86, "Te": -1.86}, "mean_basin_volumes_Å3": {"Y": 19.1, "Sc": 14.7, "Ir": 42.0, "Te": 39.0}}, "structure": {"cell": {"a": 7.971, "c": 4.021}, "sites": [["Y", "3f", 0.3898, 0, 0], ["Sc", "3g", 0.7705, 0, 0.5], ["Ir", "1a", 0, 0, 0], ["Te", "2d", "1/3", "2/3", 0.5]], "relaxed_in": "r²SCAN", "starting_structure": "a calculated one from the Open Quantum Materials Database"}, "ground_state": {"method": "r²SCAN", "program": "our DFT code", "energy_above_hull_meV_per_atom": 8, "magnetic_order": "ferromagnetic", "kind_of_order_is_decided_in_this_method": false}, "notes_on_the_results": {"notes": ["The remaining notes are on the crystal's structure and ground state.", "The magnetic order is undecided, since the lowest states are too close to rank with confidence. DFT often gives a metal weak moments that the real one lacks, so this one's may not be real."]}, "run_times": {"this_property": ["Our DFT code, r²SCAN single point with Bader charges (9 atoms, 588 k-points, spin-polarised): 40 s on 16 vCPUs (AMD EPYC)."]}}